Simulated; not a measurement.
{"formula": "YPd5Sn2", "space_group": "Immm", "property": "optical response and colour of a metal", "method": {"name": "r²SCAN", "program": "dft", "known_error": "In our tests on 21 metals, its reflectance near 633 nm missed the measured one by 4 percentage points in the median, but by 19 to 28 in copper, TiN and AuAl₂, and in an earlier test by 38 in VN."}, "notes": ["The spectrum is that of independent particles, without local fields or spin–orbit coupling. The free electrons' damping isn't calculated, but taken as 0.1 eV. The transitions between bands are smeared by 0.1 eV, and their lifetimes, which would smooth peaks and dips, are left out.", "A reflectance is a flat surface's at normal incidence, and the colour is that of its mirror reflection in daylight. They and ε are means over polarisations. The film is free-standing and has that mean ε, and the sunlight is AM1.5G. The sphere is far smaller than the wavelength, and a value for a range is a mean over photon energy.", "The lowest plasmon is taken as the first energy at which ε₁ rises through zero with an ε₂ under 2, or under 5 if that zero is sharp. The strongest peak of energy loss can lie far higher. Over 8 eV ε₁ often grazes zero, so the plasmon can be many eV wide, and another zero could have counted. Its energy hasn't been tested against measurement."], "values": {"unscreened_plasma_energy_of_free_electrons_eV": 4.26, "least_unscreened_plasma_energy_over_polarisations_eV": 2.94, "polarisation_of_plasmon_and_onset": "along a", "lowest_plasmon_eV": 11.1, "interband_onset_eV": null, "reflectance_percent": {"450 nm": 47, "550 nm": 52, "633 nm": 54, "650 nm": 53}, "permittivity_at_633_nm": {"ε1": 0.31, "ε2": 17}, "interband_ε2": {"0.5 eV": 69, "0.75 eV": 40, "1 eV": 36, "1.25 eV": 23, "1.5 eV": 16, "2 eV": 17, "3 eV": 14, "5 eV": 7.1}, "colour_CIELAB": {"L*": 77, "a*": 1, "b*": 5, "C*": 5}, "sunlight_absorbed_by_an_opaque_piece_percent": 42, "daylight_through_a_10_nm_film_percent": 28, "width_of_hyperbolic_range_eV": 0.0, "absorption_of_a_small_sphere_in_water_um2_per_um3": {"400 to 700 nm": 17, "700 to 1350 nm": 6.2}, "mean_interband_ε2_from_800_to_2500_nm": 34}, "structure": {"cell": {"a": 4.203, "b": 5.697, "c": 12.644}, "sites": [["Y", "2a", 0, 0, 0], ["Pd", "2d", 0.5, 0, 0.5], ["Pd", "8l", 0, 0.2412, 0.3859], ["Sn", "4j", 0.5, 0, 0.2867]], "relaxed_in": "r²SCAN", "starting_structure": "a calculated one from the Alexandria database"}, "ground_state": {"method": "r²SCAN", "program": "dft", "energy_above_hull_meV_per_atom": 54, "magnetic_order": "none"}, "notes_on_the_results": {"notes": ["The free electrons' plasma energy is 4.26 eV (5.2 along a, 2.9 along b and 4.4 along c). The plasmon is given for light polarised along a, where the crystal conducts best. That polarisation's ε₁ first rises through zero at 1.80 eV, but with an ε₂ of 15 that is too damped to count as a plasmon. The lowest zero that is sharp, or has little loss, is the plasmon at 11.10 eV.", "For light polarised along a, the ε₂ of the transitions between bands is already over 1 at 0.3 eV, the lowest energy that is looked at, so no onset is given. A clear window, in which it stays under 1 just above the plasmon, is looked for only where the plasmon lies under 5 eV.", "At 633 nm, by axis, ε is −1.9 + 16i along a, 11 + 18i along b and −7.7 + 17i along c. Depending on the polarisation, it reflects 52% along a, 47% along b and 61% along c, a contrast of 15 points by the unrounded values.", "The absorption of a small sphere of it in water has no strong, clear peak between 0.5 and 5 eV, but rises to 71 μm² per μm³ by 5 eV. The sphere's plasmon needs ε₁ near −3.5 and a small ε₂.", "From 1.07 eV to 3.12 eV, ε₁ is negative for one polarisation and positive for another, and that is the widest of several such stretches. But to count as hyperbolic it has to be larger in size than ε₂ in both, and no such range is 0.05 eV wide. Within that stretch it comes nearest at 1.71 eV, where ε is −1.5 + 13i along a, 9.6 + 14i along b and −12 + 17i along c."]}, "run_times": {"this_property": ["r²SCAN single point with independent-particle optics (8 atoms, 432 k-points, 141 bands, k·p interpolation between the k-points): 2.0 min on 4 vCPUs (Intel Xeon)."]}}